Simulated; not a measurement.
{"formula": "CeAu2Cd", "space_group": "Fm-3m", "property": "Mössbauer parameters", "of": {"nucleus": "197Au"}, "method": {"name": "r²SCAN", "program": "dft", "known_error": "In our tests on ten salts, and no alloy, its splittings missed the measured ones by 0.4 mm/s on average, and by as much where they were small."}, "notes": ["The parameters are for atoms at rest. They are calculated with harder PAW data than usual. Velocities are for the γ ray of 77.3 keV.", "The hyperfine field rests on the calculated magnetic order, leaves out its orbital and dipolar parts, which can be as large, and isn't given as a value. It has hardly been tested at this nucleus, and may be several times off.", "The line was fitted to shifts from −1.47 to +2.45 mm/s, so one outside that range may be further off.", "The values leave out spin–orbit coupling.", "The remaining notes are on the crystal's structure and ground state.", "r²SCAN leaves the 4f electron of trivalent Ce at the Fermi level, which can make an insulator a metal. A partly filled 4f shell has several states in r²SCAN, and a calculation can end in one that is up to 0.1 eV per atom above the lowest.", "r²SCAN can give a metal moments that are too large, or that the real one lacks, and can choose the wrong order."], "caution": "The crystal's structure or ground state is in some doubt; see the notes after the results.", "values": {"sites": {"Au": {"isomer_shift_mm_per_s": null, "quadrupole_splitting_mm_per_s": 0, "contact_hyperfine_field_T": null}}}, "structure": {"cell": {"a": 7.113}, "sites": [["Ce", "4a", 0, 0, 0], ["Au", "8c", 0.25, 0.25, 0.25], ["Cd", "4b", 0.5, 0.5, 0.5]], "relaxed_in": "r²SCAN", "starting_structure": "a calculated one from the Open Quantum Materials Database"}, "ground_state": {"method": "r²SCAN", "program": "dft", "energy_above_hull_meV_per_atom": 7, "magnetic_order": "ferromagnetic", "kind_of_order_is_decided_in_this_method": false}, "notes_on_the_results": {"notes": ["At Au the isomer shift comes out as +6.09 mm/s.", "At Au the calculation gives a contact hyperfine field of −23.8 T, counted as positive along the crystal's net spin moment.", "By Löwdin's projections, Au's d orbitals hold 9.67 electrons. These counts move charge from anions to cations, so they compare only between sites with like neighbours, and to about 0.03 electron.", "The isomer shift is against a source in Pt, from the density at the nucleus by a straight line that is fitted to the measured shifts of 12 sites. It misses those by nearly a fifth of their range, so the shift isn't given as a value.", "The remaining notes are on the crystal's structure and ground state.", "The magnetic order is undecided, since the lowest states are too close to rank with confidence."]}, "run_times": {"this_property": ["r²SCAN single point with electric field gradients (4 atoms, 22×22×22 k-mesh, spin-polarised, 800 eV cutoff): 99 s on 16 vCPUs (Intel Xeon).", "r²SCAN single point with electric field gradients (4 atoms, 16×16×16 k-mesh, spin-polarised, 800 eV cutoff): 4.7 min on 4 vCPUs (Intel Xeon).", "r²SCAN single point (4 atoms, 14×14×14 k-mesh, spin-polarised): 1.9 min on 4 vCPUs (Intel Xeon).", "Together these used 53 vCPU-minutes."]}}